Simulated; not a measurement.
{"material": "amorphous B₇₀N₃₀ at 3.190 g/cm³", "nominal_atomic_percent": {"B": 70.0, "N": 30.0}, "how_its_cells_were_made": "Learned potentials (NEPs) cooled 6 melts of about 100 atoms (starting temperature 4500 to 4900 K) at 10 to 160 K/ps, at the stated density. Of several coolings of each, the amorphous one of lowest energy was annealed by the learned potential PET-MAD. The amorphous ones were 6 from NEP89. VASP, in r²SCAN+rVV10 without spin, then relaxed each glass's atoms at 0 K. Springs hindered gas molecules from forming while it was hot. The density is an input. So fast a quench leaves far more dangling bonds than a real film has, and the composition may really crystallise or unmix.", "cells": 6, "density": {"method": "It's an input.", "g_per_cm3": 3.19}, "pressure": {"method": "The static pressure at that density, in r²SCAN+rVV10 by our DFT code.", "known_error": "It was within 1.5 GPa of VASP's in 19 films. It depends on the quench, and isn't a prediction of a deposited film's stress.", "caution": "Some of these results are doubtful; see the notes after them.", "gpa": 26.4, "notes_on_the_results": {"caution": ["At this density the quenched network is strongly compressed, so the values below aren't those of a film that is free of stress."]}}, "thermal_conductivity": {"method": "Calculated by the harmonic theory of Allen and Feldman, in r²SCAN+rVV10 without spin, by our plane-wave PAW DFT code. That relaxed each cell's atoms again at its volume, to 0.003 eV/Å, and found its force constants by perturbation theory, at 500 eV and the k-point (¼, ¼, ¼). They were interpolated to 4×4×4 wavevectors, with the long-ranged forces of the Born charges. Those forces are left out in cell 6, and the levels there are smeared by 0.05 eV. A mode's diffusivity sums its couplings to the others by the heat flux, and we gave that sum's delta function a Gaussian's standard deviation of 2.6 meV, which is four spacings of the lower half of the modes. The modes have Bose–Einstein statistics, and the structure is frozen at every temperature. Anharmonicity, the long free paths of sound waves, any electrons' heat and a film's interfaces are left out.", "known_error": "It failed its check, and can read far too low. For 17 films of silicon nitride, silicon and carbon at room temperature, it gave a median 0.7 of the measured value, and 0.4 to 1.0 for eight in ten. It told them apart no better than one constant does. Hydrogenated silicon came out at a third of the measured value, and a bulk diamond-like carbon at under a tenth. Three carbon films read 0.8 to 1.5 at room temperature, and 0.4 to 0.9 at 100 K.", "numerical_tests": "In tests on ten networks' cells, more k-points moved the value at 300 K by 1% or less, and the Born charges' forces by up to 3%. Twice the atoms raised silicon's by 11%. VASP's force constants, with our own sum, agreed within about 1% in one cell.", "cautions": ["Some of these results are doubtful; see the notes after them."], "at_300_k_w_per_m_k": 2.26, "its_standard_error_over_the_cells": 0.05, "by_cell_at_300_k_w_per_m_k": {"1": 2.5, "2": 2.23, "3": 2.18, "4": 2.21, "5": 2.26, "6": 2.18}, "thermal_diffusivity_at_300_k_mm2_per_s": 0.859, "by_temperature_w_per_m_k": {"100 K": 0.495, "150 K": 0.98, "200 K": 1.47, "250 K": 1.9, "300 K": 2.26, "400 K": 2.79, "500 K": 3.12, "600 K": 3.34}, "notes_on_the_results": {"cautions": ["In every cell, halving or doubling the Gaussian changes the value at 300 K by 11 to 17%.", "In every cell, halving or doubling the Gaussian changes the value at 100 K by 36 to 49%.", "Cell 6: Its response to a field was very uneven, or off by over 10% by the program's estimate, so it was run again without the field."]}}, "minimum_thermal_conductivity": {"method": "Cahill and Pohl's formula, for comparison, with the speeds of sound from Voigt's averages of VASP's r²SCAN+rVV10 elastic constants. For those a learned potential proposed how the ions follow a strain.", "known_error": "For 17 films, the value at 300 K was a median 0.75 of the measured one, and 0.55 to 1.5 for eight in ten. It told them apart no better than one constant does.", "longitudinal_and_transverse_speeds_km_per_s": [14.9, 9.06], "at_300_k_w_per_m_k": 1.9, "at_high_temperature_w_per_m_k": 5.5}, "thermodynamics": {"method": "Our harmonic sums over the same r²SCAN+rVV10 modes of our DFT code, at constant volume.", "known_error": "They weren't checked against measurements. They leave out anharmonicity, expansion, the glass transition and the configurational entropy.", "heat_capacity_j_per_g_k": {"100 K": 0.0828, "150 K": 0.232, "200 K": 0.425, "250 K": 0.63, "300 K": 0.826, "400 K": 1.16, "500 K": 1.4, "600 K": 1.56}, "vibrational_entropy_at_300_k_j_per_k_and_mole_of_atoms": 5.04, "zero_point_energy_mev_per_atom": 147.0}, "vibrations": {"method": "Our sums over the same harmonic r²SCAN+rVV10 modes and Allen–Feldman diffusivities of our DFT code, with the cells pooled. A participation ratio is 1 where all atoms share a mode's energy equally.", "known_error": "They weren't checked against measurements. In four cells of various glasses, VASP's wavenumbers agreed within about 5 cm⁻¹ (root mean square). So small a cell describes the lowest band poorly, and overstates a localised mode's participation ratio.", "columns": ["per cent of the modes", "their mean diffusivity in mm²/s", "per cent of the conductivity at 300 K", "their mean participation ratio at Γ", "per cent of the infrared intensity at Γ, by the Born charges of cells 1, 2, 3, 4 and 5"], "by_wavenumber_per_cm": {"0 to 100": [0.1, 8.136, 2.0, null, 0.0], "100 to 200": [1.0, 3.612, 10.5, 0.12, 1.3], "200 to 300": [3.2, 1.788, 15.4, 0.37, 1.7], "300 to 400": [6.3, 1.077, 16.0, 0.47, 2.6], "400 to 500": [9.0, 0.865, 16.0, 0.5, 4.1], "500 to 600": [10.6, 0.8, 14.6, 0.53, 4.2], "600 to 700": [11.0, 0.722, 11.2, 0.53, 5.1], "700 to 800": [10.1, 0.587, 6.7, 0.51, 4.8], "800 to 900": [9.8, 0.408, 3.5, 0.44, 8.4], "900 to 1000": [10.8, 0.294, 2.1, 0.42, 12.5], "1000 to 1100": [10.6, 0.219, 1.2, 0.37, 16.8], "1100 to 1200": [9.0, 0.173, 0.6, 0.31, 20.0], "1200 to 1300": [5.5, 0.104, 0.2, 0.17, 10.7], "1300 to 1400": [2.2, 0.04, 0.0, 0.07, 4.7], "1400 to 1500": [0.6, 0.011, 0.0, 0.03, 2.3], "1500 to 1600": [0.1, 0.005, 0.0, 0.02, 0.8]}}, "dielectric_response": {"method": "Perturbation theory in r²SCAN+rVV10 by our DFT code, on a shifted 2×2×2 mesh, with the ions' part from the harmonic modes at Γ. One soft mode can dominate that part in a cell, so these are medians over cells 1, 2, 3, 4 and 5.", "known_error": "These weren't checked against measurements, and defect levels in a quenched cell's gap can inflate them. In 16 cells the electronic constant was a median 7% above that of a method in VASP, and the static one 11%. In cells 3 and 4, the program warned that the k-points may be too few for this response.", "electronic_dielectric_constant": 10.3, "static_dielectric_constant": 14.7, "mean_born_charges_e": {"B": 0.98, "N": -2.29}}, "run_times": ["r²SCAN+rVV10 relaxation, perturbation theory with a field and Allen–Feldman sums in our DFT code, 6 runs (100 atoms): 224 to 324 s each on 16 vCPUs (AMD EPYC).", "r²SCAN+rVV10 relaxation, perturbation theory and Allen–Feldman sums in our DFT code (100 atoms): 230 s on 16 vCPUs (AMD EPYC)."]}